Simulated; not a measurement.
{"formula": "Fe2Pt3Cu2", "space_group": "Cmmm", "property": "magnetocrystalline anisotropy and orbital moments", "method": {"name": "r²SCAN with spin–orbit coupling, in the projected form, by second variation, summed by tetrahedra", "program": "dft", "known_error": "On 20 ferromagnetic metals in our tests, given their measured structures and orders, it had the measured easy direction for 16 and the anisotropy constant within a factor of two for 10, but another order can reverse its sign. r²SCAN has no unique form for spins that can tilt. On 60 random magnets with small cells, in the DFT code but with smearing, older PAW data and coarser k-meshes, the spin–orbit part in its multicollinear form, which we trust less, differed from the projected form's by a median of 21%, and had the other sign for 6. In the projected form, second variation came within 10% of self-consistent runs for 56 of the 58 of those that had both."}, "notes": ["The anisotropy field is 2K/M, the magnetic hardness is √(K/μ₀M²), and the bound on the energy product is for a coercivity as large as that field.", "With so heavy an element, second variation can be a third off a self-consistent result.", "The anisotropy is for 0 K, and includes the dipolar energy. We haven't tested the orbital moments against measurements.", "An element's sites are numbered as they come in the structure.", "The remaining notes are on the crystal's structure and ground state.", "r²SCAN puts the magnetic metals Cr, Fe and Co too low in energy beside many of their compounds, so one that has been made can seem unstable, most of all where that element is among its competing phases.", "r²SCAN can give a metal moments that are too large, or that the real one lacks, and can choose the wrong order."], "structure": {"cell": {"a": 3.883, "b": 17.946, "c": 2.715}, "sites": [["Fe", "4i", 0, 0.0726, 0], ["Pt", "2c", 0.5, 0, 0.5], ["Pt", "4j", 0, 0.3495, 0.5], ["Cu", "4i", 0, 0.2138, 0]], "relaxed_in": "r²SCAN", "starting_structure": "a calculated one from the Alexandria database"}, "values": {"anisotropy_constant_MJ_per_m3": 5.65, "anisotropy_energy_meV_per_magnetic_atom": 1.7, "easy_axis": "a", "hard_axis": "c", "direction_is_clear_of_the_k_point_error": true, "anisotropy_field_T": 16, "magnetic_hardness_parameter": 2.96, "bound_on_the_energy_product_kJ_per_m3": 161, "spin_magnetisation_T": 0.9, "orbital_moments_μB": {"spins along a": {"Fe": 0.068, "Pt1": 0.061, "Pt2": 0.053, "Cu": -0.002}, "spins along b": {"Fe": 0.069, "Pt1": 0.077, "Pt2": 0.057, "Cu": -0.005}}}, "ground_state": {"method": "r²SCAN", "program": "dft", "energy_above_hull_meV_per_atom": 90, "magnetic_order": "ferromagnetic"}, "notes_on_the_results": {"notes": ["Spin–orbit coupling is added to the collinear state by second variation. In r²SCAN the spin moments within atomic spheres are Fe 3.28, Pt1 0.37, Pt2 0.25, Cu 0.05 μB. The magnetic atoms are taken to be those of Fe.", "The easiest direction is a. Spins along b cost 1.67 meV per magnetic atom more, and along c, the hardest, 2.66. The barrier between the first two is K = 5.65 MJ/m³, to within about 0.18 from the k-points and how they are summed.", "In meV per magnetic atom, the energy along b less that along a is made of +1.59 from spin–orbit coupling in second variation with smearing, +0.06 from removing the smearing and +0.01 from the dipolar fields between the atoms (without a sample's shape). Half the change in each element's spin–orbit energy is Fe −0.19, Pt +1.79, Cu −0.06. That splits what two elements cause together equally between them, and would add up to the first part if second order were exact.", "Orbital moments are means over a site's atoms, projected on orthogonalised (Löwdin) atomic orbitals, in second variation, and positive where parallel to the atom's spin.", "The dipolar part is summed over the spin density of the run without spin–orbit coupling. It leaves out each atom's field on itself, taking an atom to be all the points that lie nearest to it.", "In its projected form, r²SCAN sees the spin density only along the direction that is being tested, so a tilt of the spins away from that direction has no exchange field.", "The finest k-mesh has 15,552 points. The directions' energies are summed on it by tetrahedra, which have no smearing but converge more slowly with the k-mesh. The density, the spin and orbital moments and the elements' shares have a Gaussian smearing of 0.1 eV. The PAW data and the cutoff, of 627 eV, are the defaults of the DFT code."]}, "run_times": {"this_property": ["r²SCAN single point (7 atoms, 576 k-points, spin-polarised): 20 s on 8 vCPUs (Intel Xeon).", "NumPy and SciPy, dipolar sum over the spin density: 2 s on 8 vCPUs (Intel Xeon).", "r²SCAN single point with force-theorem magnetic anisotropy, continued from the converged state, 2 runs (7 atoms, 576 k-points, spin-polarised): 2.7 min (4,608-point k-mesh for the non-self-consistent bands) and 6.4 min (15,552-point k-mesh for the non-self-consistent bands) on 8 vCPUs (Intel Xeon).", "Together these used 75 vCPU-minutes."]}}